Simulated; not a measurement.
{"formula": "HfPtGe", "space_group": "Pnma", "property": "electric field gradients and quadrupole couplings", "method": {"name": "r²SCAN", "program": "dft", "known_error": "In our tests on 74 crystals, 83 quadrupole couplings of various elements lay typically 10% from the measured ones, and within 25% four times in five, though small ones can be far off."}, "notes": ["The gradients are for atoms at rest. Vzz is the tensor's principal value of largest size. A coupling is the size of eQVzz/h, for the isotope's tabulated quadrupole moment Q (Stone, IAEA, INDC(NDS)-0833, 2021).", "Spin–orbit coupling is left out, which can move the gradients at and beside Hf and Pt. In our tests it moved some heavy elements' by next to nothing, and Bi's in Bi₂Se₃ by over half.", "The remaining notes are on the crystal's structure and ground state.", "A real form can lie above another if it is made at high pressure or temperature. DFT can also misrank two forms, as r²SCAN puts rutile above anatase, and hcp Co above bcc."], "caution": "Some of these results are doubtful; see the notes after them.", "structure": {"cell": {"a": 6.632, "b": 3.964, "c": 7.665}, "sites": [["Hf", "4c", 0.0288, 0.25, 0.183], ["Pt", "4c", 0.1438, 0.25, 0.5651], ["Ge", "4c", 0.2507, 0.25, 0.8789]], "relaxed_in": "r²SCAN", "starting_structure": "a calculated one from the Materials Project"}, "values": {"sites": {"Hf": {"Vzz_1e21_V_per_m2": -8.8, "asymmetry": 0.18, "isotope": "177Hf", "quadrupole_coupling_size_MHz": 717, "highest_NQR_line_MHz": 153}, "Pt": {"Vzz_1e21_V_per_m2": null}, "Ge": {"Vzz_1e21_V_per_m2": 5.37, "asymmetry": 0.1, "Vzz_axis": "at 20° to its shortest bond (to Pt)", "isotope": "73Ge", "quadrupole_coupling_size_MHz": 25.5, "highest_NQR_line_MHz": 4.24}}}, "ground_state": {"method": "r²SCAN", "program": "dft", "energy_above_hull_meV_per_atom": 108, "magnetic_order": "none"}, "notes_on_the_results": {"notes": ["In 10²¹ V/m², Vzz comes out as −5.01 (asymmetry 0.43) at Pt. That isn't given as a value, since this run lacks the harder PAW data that we use for that element.", "Among the atoms of Ge, Vzz lies along 2 different directions.", "By Löwdin's projections, Ge's p orbital along the axis of Vzz holds 1.03 electrons, and the two across it 1.10 each on average. These counts move charge from anions to cations, so they compare only between sites with like neighbours, and to about 0.03 electron. In our tests an imbalance of under 0.2 electron followed the gradient poorly.", "At Hf, a coarser mesh of k-points may change the gradient by up to a quarter, or by 0.04 × 10²¹ V/m² where it is small.", "The remaining notes are on the crystal's structure and ground state.", "The crystal lies 108 meV per atom above another structure of this formula, one built by analogy with a form of TiPtGe, in space group F-43m."]}, "run_times": {"this_property": ["r²SCAN single point with electric field gradients, 2 runs (12 atoms): 14 s (450 k-points) and 23 s (924 k-points) on 16 vCPUs (AMD EPYC).", "r²SCAN single point (12 atoms, 450 k-points): 22 s on 16 vCPUs (AMD EPYC).", "Together these used 16 vCPU-minutes."]}}